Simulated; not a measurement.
{"formula": "NpHfS4", "space_group": "C2/m", "property": "refractive index and optical absorption", "method": {"name": "r²SCAN+rVV10 by independent particles, moved to HSE06's gap, without excitons, local fields, phonons or spin–orbit coupling", "program": "dft", "known_error": "We have no test on magnets, and in our tests on 54 other crystals with direct gaps over 1.2 eV, it missed the refractive index measured below the gap by 3% on average."}, "notes": ["Spin–orbit coupling, which is left out, splits a partly filled f shell, and may change the gap and this spectrum markedly.", "The onsets share the error of HSE06's gap. We have no test on such magnets, and in our tests on four magnetic dioxides of actinides HSE06 missed the measured gap by 0.3 eV on average.", "The remaining notes are on the crystal's structure and ground state.", "A partly filled 5f shell has several states in r²SCAN, and a calculation can end in one that is up to 0.1 eV per atom above the lowest, with another gap and another ranking of the magnetic orders.", "The ground state's moments on neptunium are the spins alone, without the orbital moments that spin–orbit coupling brings. The real moments on neptunium, and their order, may be quite different, or they may vanish.", "r²SCAN puts the filled 5f levels of neptunium too high and the empty ones too low, so the real gap may be much wider than r²SCAN's.", "r²SCAN+rVV10 can choose the wrong magnetic order, or give one to a crystal that really has none."], "caution": "The crystal's structure or ground state is in some doubt; see the notes after the results.", "structure": {"cell": {"a": 11.92, "b": 3.827, "c": 6.67, "beta": 101.36}, "sites": [["Np", "2a", 0, 0, 0], ["Hf", "2d", 0, 0.5, 0.5], ["S", "4i", 0.1183, 0, 0.3873], ["S", "4i", 0.3785, 0, 0.1435]], "relaxed_in": "r²SCAN+rVV10", "starting_structure": "a calculated one from the Alexandria database"}, "values": {"refractive_index_at_long_wavelengths": 2.56, "electronic_permittivity": 6.56, "refractive_index_at_589_nm": 2.77, "refractive_index_at_589_nm_by_polarisation": {"perpendicular to the bc plane": 2.48, "along b": 2.86, "along c": 2.96}, "birefringence_at_long_wavelengths": 0.374, "birefringence_at_589_nm": 0.474, "abbe_number": null, "onset_of_direct_absorption_at_1_per_μm_eV": 2.56, "onset_above_band_gap_eV": 0.23, "onset_of_direct_absorption_at_10_per_μm_eV": 3.09, "direct_absorption_at_589_nm_per_μm": 0, "efficiency_of_an_ideal_solar_cell_0.5_μm_thick_by_direct_absorption_percent": 10.2}, "ground_state": {"method": "r²SCAN+rVV10", "program": "dft", "energy_above_hull_meV_per_atom": 86, "magnetic_order": "antiferromagnetic", "kind_of_order_is_decided_in_this_method": false}, "notes_on_the_results": {"notes": ["Every transition is moved up by 1.22 eV, which makes the least direct gap 2.48 eV, as in HSE06. The band gap in HSE06 is 2.33 eV, and without phonons nothing is absorbed between the two.", "The transition across r²SCAN+rVV10's least direct gap is forbidden or nearly so: its Kane energy 2|p|²/m is under 0.01 eV. The first transition at that point whose mean Kane energy is 1 eV or more lies 2.22 eV higher.", "The polarisations' onsets lie close together: their spread, from where one reaches 1 per μm to where all do, is 0.03 eV.", "Up to 9 eV, the mean ε₂, smoothed by 0.1 eV, has a peak of 8.1 at 4.8 eV.", "The mean index rises by 0.2859 from 656 to 486 nm, for an Abbe number of 6.2, which doesn't count, since the crystal absorbs at or near those wavelengths.", "Sunlight (AM1.5G) offers 8.4 mA/cm² above the band gap of 2.33 eV, of which a film 500 nm thick on a mirror, with no reflection at its front, absorbs 5.5 by direct transitions. With only the radiative loss of a perfect absorber with that gap, a film's efficiency would be 10.2%.", "In a magnet one shift for all transitions is crude, and those within an ion's own shell, which colour many such crystals, are missing. Local fields would lower the index and the absorption most for light polarised perpendicular to its layers. In our tests on four layered semiconductors, that index less the one within the layers was 0.2 to 0.6 too high, so a large birefringence may be half the real one, and a small one many times too small or of the wrong sign. With Np, spin–orbit coupling could lower the edge by anything from almost nothing to about 1.2 eV, and no value from this spectrum is corrected for that. If p, d or f levels of Np form a band edge, spin–orbit coupling mixes them, which can brighten a weak or forbidden transition, though not one that parity forbids. r²SCAN+rVV10 misplaces the f levels of Np, so the transitions from or to them are unreliable.", "The remaining notes are on the crystal's structure and ground state.", "The magnetic order is undecided, since the states that were compared may fill their orbitals differently.", "An earlier run with moments ended about 19 meV per atom below the ground state that is given, in a state of the electrons that the final runs didn't find again. So the crystal's energy is probably too high by about that, and the differences between its magnetic orders are in doubt."]}, "run_times": {"this_property": ["HSE06 single point with band energies, 2 runs (12 atoms, 24 k-points, bands at 5 k-points, spin-polarised): 5.5 to 9.9 min each on 16 vCPUs.", "PBEsol+U single point, 2 runs (12 atoms, 12 k-points, spin-polarised): 7 to 92 s each on 4 vCPUs (Intel Xeon).", "PBEsol+U search for the lowest filling of the orbitals (12 atoms, 12 k-points, spin-polarised, light settings): 79 s on 4 vCPUs (Intel Xeon).", "r²SCAN+rVV10 single point with independent-particle optics, 2 runs (12 atoms, 144 k-points, spin-polarised): 6.3 min (1 k-point for the optics, 53 empty bands) and 28 min (89 empty bands, k·p interpolation between the k-points) on 16 vCPUs (Intel Xeon).", "Together these used 14 vCPU-hours."]}}